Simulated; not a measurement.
{"formula": "CoGaWO6", "space_group": "P4_2nm", "property": "Bader charges", "method": {"name": "r²SCAN+U (U = 2.3 eV on Co and 3 eV on W), with Bader's analysis of the density", "program": "our DFT code", "known_error": "In our tests on over 100 crystals, our DFT code's and VASP's mean charges of an element differed by 0.01 e in the median, and by about 0.3 e at most, in perchlorates, where our DFT code's match a calculation with all the electrons."}, "notes": ["A Bader charge is not an oxidation state: in a salt it's usually smaller, and in an alloy it also counts how the atoms share the space.", "Our own script averages the atoms' charges, and gives any maximum of the density on a bond between two like atoms of a non-metal or metalloid to those atoms.", "The values leave out spin–orbit coupling.", "The remaining notes are on the crystal's structure and ground state.", "In a compound of low-spin Fe, Co or Ni without moments, the gap in r²SCAN+U can be too wide as well as too narrow."], "structure": {"cell": {"a": 4.521, "c": 8.777}, "sites": [["Co", "2a", 0, 0, 0], ["Ga", "2a", 0, 0, 0.3291], ["W", "2a", 0, 0, 0.6642], ["O", "4c", 0.1926, 0.1926, 0.831], ["O", "4c", 0.1968, 0.1968, 0.1618], ["O", "4c", 0.2015, 0.2015, 0.5051]], "relaxed_in": "r²SCAN+U (U = 2.3 eV on Co and 3 eV on W)", "starting_structure": "a calculated one from the Alexandria database"}, "values": {"mean_charges_e": {"Co": 1.6, "Ga": 2.06, "W": 3.25, "O": -1.15}, "mean_basin_volumes_Å3": {"Co": 7.2, "Ga": 6.8, "W": 8.4, "O": 11.2}}, "ground_state": {"method": "r²SCAN+U", "program": "our DFT code", "energy_above_hull_meV_per_atom": 58, "magnetic_order": "none"}, "run_times": {"this_property": ["Our DFT code, r²SCAN+U single point with Bader charges (18 atoms, 192 k-points): 50 s on 4 vCPUs (Intel Xeon)."]}}